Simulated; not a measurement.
{"formula": "HfAu", "space_group": "P4/nmm", "property": "relaxed structure and ground state", "method": {"name": "OFR2", "program": "VASP 6.6.1", "in_general": "The crystal is relaxed with density functional theory in VASP, a plane-wave PAW code, using OFR2, a meta-GGA functional that takes the density's Laplacian in place of the orbitals' kinetic energy, with spin. DFT starts from a learned potential's guess (PET-MAD or PET-OMat) where that lies near the starting structure, and from the starting structure too where the guess goes far. A few collinear magnetic orders are tried wherever a moment survives, and the relaxation keeps the starting symmetry unless such an order lowers it. All this is at 0 K, for perfectly ordered crystals, without zero-point energy, spin–orbit coupling, a Hubbard U or long-range dispersion forces. VASP gives the energies, forces and stresses, and our own optimiser moves the atoms and the cell, with the stress corrected for the finite cutoff. In our tests 14 of 17 magnets with up to four atoms gave a result, for 4 to 38 core-hours each, and most larger ones hadn't after three hours on 16 CPUs. Its stress missed its energy's slope by enough to move the volumes of elemental H, Mn and Fe by 4 to 5%, and its forces on Zr were noisy by up to 0.08 eV/Å. Two elements that it doesn't take here converged in it to energies that seem too low by over 0.1 eV per atom, and a compound could do the same.", "caveats": ["In our tests this functional took one or more elements, which it isn't run on, to energies that seem too low by over 0.1 eV per atom. A compound could do the same."]}, "structure": {"origin_choice": 2, "cell": {"a": 3.467, "c": 6.289}, "sites": [["Hf", "2c", 0.25, 0.25, 0.1484], ["Au", "2c", 0.25, 0.25, 0.6276]], "relaxed_in": "OFR2", "starting_structure": "a calculated one from the Materials Project", "before_relaxation": {"space_group": "P4/nmm", "origin_choice": 2, "cell": {"a": 3.484, "c": 6.321}, "sites": [["Hf", "2c", 0.25, 0.25, 0.1484], ["Au", "2c", 0.25, 0.25, 0.6286]]}}, "values": {"volume_Å3_per_atom": 18.9, "density_g_per_cm3": 16.5, "formation_energy_eV_per_atom": -0.569, "band_gap_eV": 0.0, "magnetic_order": "none"}, "notes_on_the_results": {"notes": ["Relaxed HfAu: space group P4/nmm, 4 atoms in the primitive cell, 18.90 Å³ per atom, 16.50 g/cm³", "Neighbours: Hf has 6 Au (4 at 2.83, 1 at 3.01 and 1 at 3.28 Å) and 8 Hf (4 at 3.08 and 4 at 3.47 Å). Au has 6 Hf (4 at 2.83, 1 at 3.01 and 1 at 3.28 Å) and 4 Au at 2.93 Å.", "Formation energy: −0.569 eV per atom, from hcp Hf (space group P6_3/mmc) and fcc Au (space group Fm-3m).", "Magnetism: no moments. No lower state came from starting with parallel spins.", "Band gap (OFR2): none, so it is a metal. The density of states at the Fermi level, averaged over about 0.1 eV, is 0.49 per eV per atom."]}, "run_times": {"this_calculation": ["VASP, OFR2 single point, 3 runs (4 atoms, light settings): from 30 s (294 k-points) to 67 s (64 k-points, spin-polarised) on 4 vCPUs, summing to 2.5 min.", "The learned potential PET-OMat, finite-difference Hessian to precondition DFT's relaxation, 2 runs (4 atoms): 8 to 14 s each on 4 vCPUs.", "VASP, OFR2 relaxation, 2 runs (4 atoms): 2.0 min (294 k-points, 4 steps) and 3.0 min (1,440 k-points, 3 steps) on 16 vCPUs (AMD EPYC).", "VASP, OFR2 single point with band energies (4 atoms, 576 k-points, bands at 160 k-points): 1.9 min on 16 vCPUs (AMD EPYC).", "Together these used 2.0 vCPU-hours."]}}